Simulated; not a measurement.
{"formula": "BiAl2S4", "space_group": "P4/nnc", "property": "point defect", "of": {"defect": "Bi vacancy"}, "method": {"name": "r²SCAN supercell at one k-point, searched from several starting structures in PBEsol, corrected for its size, and set against HSE06's band edges", "program": "VASP 6.6.1, with our DFT code for the band edges and the permittivity, and pydefect 0.10.1 for the correction", "known_error": "This sort of defect wasn't checked systematically, but donors' levels deeper than 0.1 eV were 0.4 eV from measured ones on average, and anion vacancies' 0.6 eV; formation energies were 0.5 eV off for Schottky and Frenkel pairs, nearly all in halides, and a like calculation of neutral oxygen vacancies was 0.8 eV off."}, "notes": ["Charges from +3 to −3 were calculated, in a supercell of 56 atoms whose images lie 10.8 Å apart. There, at one mean-value k-point, away from Γ, VASP relaxed 21 defect structures with PBEsol, and then, with r²SCAN, the best at each charge that the defect held. A relaxation stops, often at its first step in the second functional, once it is predicted to gain under 4 meV more in the first or 8 meV in the second, and that gain is counted. One that runs out of steps may have up to 50 meV left. The size correction (after Kumagai and Oba) uses a static permittivity of 7.6 to 15.8 by axis.", "The band edges are HSE06's, by our DFT code, 3.4 eV apart. Aligned by the mean electrostatic potential, HSE06's valence-band top lies 0.30 eV below r²SCAN's, and its conduction-band bottom 0.11 eV above r²SCAN's, whose gap is 2.97 eV with the supercell's settings. These values leave out spin–orbit coupling, which narrows the ground state's gap by 0.96 eV. Unless it is said below, a deep level stays put while those edges move, so its depth changes by that edge's shift.", "Only the nearest neighbours are listed, so longer bonds may be left out.", "The remaining notes are on the crystal's structure and ground state.", "Without spin–orbit coupling, the gap in r²SCAN of a compound of Pb, Bi or Po can be far wider than the real one, as it is in PbTe and Bi₂Te₃.", "With spin–orbit coupling a gap in r²SCAN is usually too narrow, so it needn't be nearer the real one than the gap without."], "caution": "Some of these results are doubtful; see the notes after them.", "values": {"stable_charges": null, "transition_levels": null, "formation_energy_with_fermi_level_at_valence_band_top_eV": null, "formation_energy_with_fermi_level_in_mid_gap_eV": null}, "structure": {"origin_choice": 2, "cell": {"a": 7.621, "c": 11.944}, "sites": [["Bi", "4e", 0.25, 0.25, 0.1188], ["Al", "4c", 0.25, 0.75, 0.75], ["Al", "4d", 0.25, 0.75, 0], ["S", "16k", 0.0895, 0.5944, 0.6251]], "relaxed_in": "r²SCAN", "starting_structure": "a calculated one from the Materials Project"}, "ground_state": {"method": "r²SCAN", "program": "our DFT code", "energy_above_hull_meV_per_atom": 0, "magnetic_order": "none"}, "notes_on_the_results": {"notes": ["The defect's levels aren't settled, since at a charge of +3 and +2 the whole cell rearranged. Started from the same rearrangement, the perfect supercell gains nothing that matters in PBEsol, so the rearrangement is the defect's own, and reaches too far for this cell.", "The study goes on without counting those runs of the defect, so none of the numbers below is settled. That leaves no calculated state at a charge of +3 and +2, though one there may be stable. It may lie far lower, so any formation energy below may be far too high, and any charge beyond those that were calculated is a guess. As the Fermi level rises through the gap, the defect's charge goes from +1 to −1, then −2, then −3. (+1/−1) lies 0.75 eV above the valence-band top and 2.63 eV below the conduction-band bottom. It takes more than one electron at once (negative U), and there the charge 0 lies 0.23 eV higher with its hole self-trapped (and its self-interaction taken out). (−1/−2) lies 2.47 eV above the valence-band top and 0.91 eV below the conduction-band bottom. (−2/−3) lies 3.09 eV above the valence-band top and 0.28 eV below the conduction-band bottom.", "At a charge of +1, one Bi atom nearby moves 1.4 Å, and then has 8 S at 2.96 to 3.34 Å, while 2 other Bi atoms move 0.9 to 1.2 Å towards the site. At a charge of −1, one Bi atom nearby moves 1.6 Å, to lie between two empty sites, and then has 8 S at 3.00 to 3.06 Å. At a charge of −2, with one unpaired electron and 90% of the atoms' spin on one Bi, its 4 nearest S (at first 2.85 Å away) move about 0.05 Å outwards, and its nearest Bi (at first 3.13 Å away) moves about 0.4 Å inwards. At a charge of −3, its 4 nearest S (at first 2.85 Å away) move about 0.1 Å outwards, and its nearest Bi (at first 3.13 Å away) moves about 0.05 Å inwards.", "Formation energy, not settled: 0.44 eV with the Fermi level in mid-gap (0.64 eV at the valence-band top and −2.44 eV at the conduction-band bottom), under the conditions of growth that favour the defect most, with a chemical potential, counted from the element at 0 K, of −0.91 eV for Bi, in equilibrium with solid Al₂S₃ from the Materials Project and solid Bi₂S₃ from the Materials Project. Under the conditions that favour it least, it costs 0.91 eV more. Where the energy is below zero, the defect would form until it had moved the Fermi level.", "At a charge of −2 the defect can capture a hole from the valence-band top, which frees 2.47 eV. Its luminescence isn't settled, since its levels aren't, so these numbers are only for information. The atoms then move, by 16.7 amu^½ Å in mass-weighted distance, and give 1.30 eV to phonons, so the emission peaks at 1.16 eV. Of that relaxation, 0.21 eV is the correction for the cell's size, mostly for the ions' polarisation beyond it. The motion and its forces are only those within the cell. By the forces that set off that motion, the phonons' mean energy is 14 meV, and so the Huang–Rhys factor is 93. That makes the band 0.32 eV wide at half its height in the cold, and 0.62 eV at 300 K. The two states' parabolas cross 0.26 eV up, which is the classical barrier to capture without light. Any error in HSE06's gap passes into these energies.", "At a charge of +3, +2 and +1 at least one starting structure didn't settle, or rearranged the whole cell, and is left out. That near the conduction-band bottom, and at so high a charge, (−2/−3) may not lie in the gap at all, given the error of the correction for the cell's size.", "These further numbers aren't settled. States at a charge of +3 and +2 aren't counted, since the whole cell rearranged. If they are counted, then by r²SCAN's own states, at +3, +2, +1, 0, −1, −2 and −3, without the trapped one, (+3/−1) lies 0.82 eV above the valence-band top, and the uncounted state at a charge of +2 misses being stable by 0.59 eV."]}, "run_times": {"this_property": ["Our DFT code, r²SCAN single point (28 atoms, 18 k-points): 14 s on 4 vCPUs (AMD EPYC).", "Our DFT code, HSE06 single point with band energies (28 atoms, 18 k-points, bands at 4 k-points): 2.2 min on 32 vCPUs (AMD EPYC).", "Our DFT code, r²SCAN single point with band energies (28 atoms, 32 k-points, bands at 4 k-points): 23 s on 4 vCPUs (AMD EPYC).", "Our DFT code, r²SCAN DFPT Γ-point phonons, permittivity and Born charges with their ground state (28 atoms, 18 k-points, further k-points of its own for the field's response): 62 s on 16 vCPUs (AMD EPYC).", "pydefect, finite-size charge corrections, 53 runs: 2 to 5 s each on 4 vCPUs, summing to 2.6 min.", "Its runs, timed or not, include those on the perfect crystal, and any on an element, but not those behind its hull of competing phases."]}}